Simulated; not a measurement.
{"formula": "CdZnSe2", "space_group": "R3m", "property": "point defect", "of": {"defect": "N on Se's site", "site": ["Se", "3a", 0, 0, 0.6161]}, "method": {"name": "HSE06 supercell at one k-point, with the atoms held where r²SCAN+rVV10 left them after a search in PBEsol, and corrected for its size", "program": "VASP 6.6.1, with our DFT code for the band gap and the permittivities, and pydefect 0.10.1 for the correction"}, "notes": ["Charges from +1 to −1 were calculated, in a supercell of 48 atoms whose images lie 11.0 Å apart. There, at one mean-value k-point, away from Γ, VASP relaxed eleven defect structures with PBEsol, and then, with r²SCAN+rVV10, the best at each charge that the defect held. A relaxation stops, often at its first step in the second functional, once it is predicted to gain under 4 meV more in the first or 8 meV in the second, and that gain is counted. One that runs out of steps may have up to 50 meV left. The size correction (after Kumagai and Oba) uses a static permittivity of 9.6 to 10.0 by axis. Of two sites it is on the one that is lowest at a charge of −1, by 0.20 eV in PBEsol. Its other charges were started only there, and on another site its levels may differ.", "Only the nearest neighbours are listed, so longer bonds may be left out.", "A shallow level's depth isn't the hybrid's own, since the model takes its mass and permittivity from the study in r²SCAN.", "The remaining notes are on the crystal's structure and ground state.", "The gap in r²SCAN+rVV10 is typically 20 to 30% too narrow, by our tests."], "caution": "Some of these results are doubtful; see the notes after them.", "values": {"host_band_gap_eV": 1.73, "stable_charges": [0, -1], "transition_levels": [{"charges": "0/-1", "above_valence_band_eV": 0.09, "below_conduction_band_eV": 1.64, "kind": "shallow acceptor"}]}, "structure": {"cell": {"a": 4.135, "c": 20.51}, "sites": [["Cd", "3a", 0, 0, 0], ["Zn", "3a", 0, 0, 0.4974], ["Se", "3a", 0, 0, 0.1282], ["Se", "3a", 0, 0, 0.6161]], "relaxed_in": "r²SCAN+rVV10", "starting_structure": "a calculated one from the Materials Project"}, "ground_state": {"method": "r²SCAN+rVV10", "program": "our DFT code", "energy_above_hull_meV_per_atom": 27, "magnetic_order": "none"}, "notes_on_the_results": {"notes": ["VASP then ran HSE06 on three of the defect's structures and on the perfect cell, with the atoms held. Those are the states that were stable in r²SCAN or might become so, and the hybrid hasn't tested any other charge. The valence-band top is the perfect cell's highest level, moved by r²SCAN's step from its k-point to the true top, and the gap of 1.7 eV is HSE06's by our DFT code.", "As the Fermi level rises through the gap, the defect's charge goes from 0 to −1. (0/−1) is shallow: no deeper state of its hole was found, and a hydrogen-like model with a calculated band mass of 0.62 free-electron masses binds it by roughly 0.086 eV. No positive state was found to be stable in the gap.", "Counting from the valence-band top, the study from r²SCAN+rVV10's energies, in the same gap, has (0/−1) shallow, about 0.086 eV from the valence-band top by a hydrogen-like model.", "At a charge of −1, it has 1 Zn at 1.92 Å and 3 Cd at 2.16 Å, where Se had 1 Zn at 2.43 Å and 3 Cd at 2.60 Å.", "At a charge of 0, HSE06 leaves a force of 0.9 eV/Å, net of any in the perfect cell, on an atom of a localised state that misses being stable by 0.01 eV, so that state might gain up to some tenths of an eV by relaxing.", "These further numbers aren't settled. Another state at a charge of 0 isn't counted, since a carrier has a wide orbital, which in so small a cell gains too much by exchange with itself. If it is counted, then by HSE06's own states, at 0 and −1, (0/−1) lies 0.18 eV above the valence-band top. The energy of so spread a hole depends on the cell. At its one k-point, the perfect crystal's highest filled level lies 0.16 eV below the valence-band top, and the hole gains up to 0.11 eV by exchange with itself.", "The remaining notes are on the crystal's structure and ground state.", "Another structure of this formula, one built by analogy in space group I-42d, lies 23 meV per atom below the crystal."], "on_the_method": {"known_error": "Only two deep acceptors' levels were checked, which were 0.06 and 0.13 eV deeper than measured."}}, "run_times": {"this_property": ["Our DFT code, r²SCAN single point, 2 runs (4 atoms): 5 s (108 k-points) and 7 s (392 k-points) on 4 vCPUs (AMD EPYC).", "Our DFT code, r²SCAN single point with band energies, 2 runs (4 atoms, 108 k-points): 4 s (bands at 3 k-points) and 7 s (bands at 68 k-points) on 4 vCPUs (AMD EPYC).", "Our DFT code, HSE06 single point (4 atoms, 196 k-points): 29 s on 16 vCPUs (Intel Xeon).", "Our DFT code, r²SCAN single point with band energies (4 atoms, 196 k-points, bands at 4 k-points): 8 s on 4 vCPUs (Intel Xeon).", "Our DFT code, r²SCAN DFPT Γ-point phonons, permittivity and Born charges with their ground state (4 atoms, 256 k-points, 864-point k-mesh for the density and further k-points of its own for the field's response): 17 s on 16 vCPUs (AMD EPYC).", "pydefect, finite-size charge corrections, 14 runs: 2 to 3 s each on 4 vCPUs (AMD EPYC), summing to 29 s.", "Its runs, timed or not, include those on the perfect crystal, and the semilocal search for the defect's structures."]}}